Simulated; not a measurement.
{"formula": "Cd3ZnO4", "space_group": "Pmn2_1", "property": "point defect", "of": {"defect": "Cd on Zn's site"}, "method": {"name": "DD-RSH-CAM supercell at one k-point, with the atoms held where r²SCAN left them after a search in PBEsol, and corrected for its size", "program": "VASP 6.6.1, with our DFT code for the band gap and the permittivities, and pydefect 0.10.1 for the correction"}, "notes": ["Charges from +2 to −2 were calculated, in a supercell of 64 atoms whose images lie 10.9 Å apart. There, at one mean-value k-point, away from Γ, VASP relaxed 17 defect structures with PBEsol, and then, with r²SCAN, the best at each charge that the defect held. A relaxation stops, often at its first step in the second functional, once it is predicted to gain under 4 meV more in the first or 8 meV in the second, and that gain is counted. One that runs out of steps may have up to 50 meV left. The size correction (after Kumagai and Oba) uses a static permittivity of 10.8 to 11.8 by axis, from our DFT code's perturbation theory with r²SCAN. That functional gives this crystal a direct gap of only 0.27 eV, so the permittivity is a rough one, from a coarse k-mesh that avoids the points of high symmetry.", "An electron that might trap itself beside it wasn't sought. Only the nearest neighbours are listed, so longer bonds may be left out.", "In our tests on nine oxides of Zn, Cd or main-group metals, DD-RSH-CAM's gap was always wider than the measured one, by 0.7 eV on average. So this gap may be too wide, and levels may lie nearer one edge or both than is given.", "The remaining notes are on the crystal's structure and ground state.", "The gap of an oxide of Zn, Cd, In or tetravalent Sn in r²SCAN is often half the real one."], "caution": "Some of these results are doubtful; see the notes after them.", "values": {"host_band_gap_eV": 1.91, "stable_charges": [0], "transition_levels": []}, "structure": {"cell": {"a": 7.052, "b": 6.117, "c": 5.57}, "sites": [["Cd", "2a", 0, 0.1581, 0], ["Cd", "4b", 0.2477, 0.3307, 0.498], ["Zn", "2a", 0, 0.8292, 0.4963], ["O", "2a", 0, 0.1361, 0.6028], ["O", "2a", 0, 0.8259, 0.1433], ["O", "4b", 0.233, 0.6771, 0.6003]], "relaxed_in": "r²SCAN", "starting_structure": "a calculated one from the Alexandria database"}, "ground_state": {"method": "r²SCAN", "program": "our DFT code", "energy_above_hull_meV_per_atom": 62, "magnetic_order": "none"}, "notes_on_the_results": {"notes": ["Those differ slightly, which adds to the error of any difference between the runs, and can by itself fail a check.", "VASP then ran DD-RSH-CAM on two of the defect's structures and on the perfect cell, with the atoms held. Those are the states that were stable in r²SCAN or might become so, and the hybrid hasn't tested any other charge. The valence-band top is the perfect cell's highest level, moved by r²SCAN's step from its k-point to the true top, and the gap of 1.9 eV is DD-RSH-CAM's by our DFT code. DD-RSH-CAM's share of exact exchange falls from 100% at short range to 14% at long range, which is the inverse of the crystal's electronic permittivity, and is half way between at 0.4 Å.", "The defect is neutral at every Fermi level, with no level found in the gap. No positive state was found to be stable in the gap (though the crossing (+2/0) lies only 0.06 eV inside the valence band). No negative state was found to be stable in the gap.", "Counting from the valence-band top, the study from r²SCAN's energies, in HSE06's gap of 1.3 eV, has no level in the gap.", "At a charge of 0, it has 4 O at 2.17 Å, where Zn had 4 O at 1.97 Å.", "At a charge of +2, DD-RSH-CAM leaves a force of 1.4 eV/Å, net of any in the perfect cell, on an atom of a localised state that misses being stable by 0.12 eV, so that state might gain up to some tenths of an eV by relaxing."], "on_the_method": {"known_error": "This sort of defect wasn't checked systematically, but donors' levels deeper than 0.1 eV were 0.4 eV from measured ones on average, and anion vacancies' 0.2 eV."}}, "run_times": {"this_property": ["Our DFT code, r²SCAN DFPT permittivity and Born charges with their ground state (16 atoms, 160 k-points, 990-point k-mesh for the density and further k-points of its own for the field's response): 2.2 min on 16 vCPUs (AMD EPYC).", "Our DFT code, RPA@r²SCAN dielectric matrix at one q-point with its ground state (16 atoms, 2 k-points, 1,002 empty bands, 150 eV screening cutoff): 21 s on 16 vCPUs (AMD EPYC).", "Our DFT code, DD-RSH-CAM single point (16 atoms, 64 k-points): 3.0 min on 16 vCPUs (AMD EPYC).", "Our DFT code, r²SCAN single point (16 atoms, 48 k-points): 9 s on 4 vCPUs (AMD EPYC 9R45).", "Our DFT code, HSE06 single point (16 atoms, 64 k-points): 3.6 min on 16 vCPUs (AMD EPYC 7R43).", "Our DFT code, r²SCAN single point with band energies (16 atoms, 72 k-points, bands at 4 k-points): 23 s on 4 vCPUs (Intel Xeon 6975P-C).", "Our DFT code, r²SCAN DFPT permittivity and Born charges with their ground state (16 atoms, 36 k-points): 8.4 min on 4 vCPUs (AMD EPYC 9R45).", "Our DFT code, r²SCAN DFPT Γ-point phonons with their ground state (16 atoms, 36 k-points): 23 min on 16 vCPUs (AMD EPYC).", "pydefect, finite-size charge corrections, 15 runs: 2 to 3 s each on 4 vCPUs (AMD EPYC), summing to 34 s.", "Its runs, timed or not, include those on the perfect crystal, and the semilocal search for the defect's structures."]}}